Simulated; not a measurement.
{"formula": "KTi5Se8", "space_group": "C2/m", "property": "altermagnetism and spin splitting", "method": {"name": "r²SCAN", "program": "dft", "known_error": "Its classing of a given order agreed with a second analysis for all 137 antiferromagnets in our tests, so it is as sure as the calculated order and structure."}, "notes": ["In the calculated order, spins are opposed in all of the Ti2–Ti3 pairs at 3.21 Å and in none of the Ti3–Ti3 pairs at 3.31 Å. An element's sites are numbered as they come in the structure. The real crystal's pattern can be another.", "The remaining notes are on the crystal's structure and ground state.", "Without a U, r²SCAN can turn an insulating sulfide or selenide with moments into a metal, as r²SCAN did GaV₄S₈ in our tests, though most such metals had no gap in HSE06 either.", "r²SCAN can give a metal moments that are too large, or that the real one lacks, and can choose the wrong order."], "caution": "The crystal's structure or ground state is in some doubt; see the notes after the results.", "structure": {"cell": {"a": 18.976, "b": 3.656, "c": 9.149, "beta": 104.54}, "sites": [["K", "2a", 0, 0, 0], ["Ti", "2d", 0, 0.5, 0.5], ["Ti", "4i", 0.1545, 0, 0.491], ["Ti", "4i", 0.2088, 0, 0.8522], ["Se", "4i", 0.0737, 0, 0.6704], ["Se", "4i", 0.26, 0, 0.339], ["Se", "4i", 0.3388, 0, 0.0036], ["Se", "4i", 0.4135, 0, 0.6815]], "relaxed_in": "r²SCAN", "starting_structure": "a calculated one from the Materials Project"}, "values": {"is_altermagnet": false, "largest_spin_moment_within_a_sphere_μB": 0.73}, "ground_state": {"method": "r²SCAN", "program": "dft", "energy_above_hull_meV_per_atom": 0, "magnetic_order": "antiferromagnetic", "kind_of_order_is_decided_in_this_method": false}, "notes_on_the_results": {"notes": ["It isn't an altermagnet, since a translation takes one spin's atoms to the other's, which makes the two spins' bands the same at every k-point. None of the orders that were searched is one.", "The remaining notes are on the crystal's structure and ground state.", "The magnetic order is undecided, since the lowest states are too close to rank with confidence."]}}